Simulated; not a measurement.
{"formula": "Co2Fe0.75Mn0.25Al", "space_group": "Fm-3m", "property": "random alloy", "of": {"alloy": "Co2Fe1-xMnxAl", "x": 0.25}, "method": {"name": "r²SCAN on a special quasirandom cell of 64 atoms, at 0 K and without the entropy of mixing", "program": "The DFT code, and icet 4.0 for the arrangement", "known_error": "We have no test on such alloys, and in our tests on eight alloys of two metals, the mixing energy missed the measured or fitted one by 17 meV per atom on average, and by 48 in Cu–Au."}, "notes": ["In our tests on metals, r²SCAN made strong magnets' moments 14% too large on average, and gave moments to many that have no magnetic order, which can also shift a mixing energy.", "The cell holds only 4 Mn atoms, so it is a rough stand-in for a random alloy.", "The distances are means over each shared site's 8 nearest atoms.", "r²SCAN puts the magnetic metals Cr, Fe and Co too low in energy beside many of their compounds, so one that has been made can seem unstable, most of all where that element is among its competing phases. In our tests, the formation energies of CoSb, Co₂P, Zr₂Co, HfCo₂, FeGe, FeSi and Cr₃Si lay about 0.1 to 0.2 eV per atom above measured ones, but those of Pt's alloys with Cr or Fe (CrPt₃, FePt, FePt₃ and Fe₃Pt) lay about as far below."], "values": {"mixing_energy_meV_per_atom": -3.5, "interaction_parameter_eV_per_shared_site": -0.076, "formation_energy_eV_per_atom": -0.387, "net_spin_moment_μB_per_atom": 1.21, "mean_sizes_of_spin_moments_in_atomic_spheres_μB": {"Co": 1.21, "Fe": 2.9, "Mn": 3.08, "Al": 0.1}, "density_g_per_cm3": 7.34, "volume_Å3_per_atom": 11.33, "volume_above_vegards_law_percent": 0.0, "mean_nearest_neighbour_distances_Å": {"Co–Fe": 2.44, "Co–Mn": 2.47}}, "structure": {"cell": {"a": 5.66}, "sites": [["Co", "8c", 0.25, 0.25, 0.25], [{"Fe": 0.75, "Mn": 0.25}, "4a", 0, 0, 0], ["Al", "4b", 0.5, 0.5, 0.5]], "relaxed_in": "r²SCAN", "starting_structure": "one between the relaxed Co2FeAl and Co2MnAl, both begun in the structure of Co2FeAl, which is a calculated one from the Materials Project"}, "ground_state": {"method": "r²SCAN", "program": "dft", "energy_above_hull_meV_per_atom": 0}, "notes_on_the_results": {"notes": ["The mixing energy takes the end members on their usual meshes, and would be −4.3 meV per atom with them on the cell's own k-points. In our tests on small cells of metals, the k-points left errors of up to 4 meV per atom in the mixing energy.", "The cell's spins were started in the ferromagnetic order that was found for Co2FeAl, but any on Mn as they lie in Co2MnAl. No other start was tried, so a lower state may exist, and a real alloy's spins may be disordered. The mixing energy is taken from each end member's own lowest state, which for Co2MnAl is ferromagnetic.", "The structure is the supercell's average, in Co2FeAl's symmetry, and the atoms lie up to 0.03 Å from its sites. A learned potential took the relaxation's first steps, and DFT finished it.", "The formation energy is relative to ferromagnetic fcc Co (lower in r²SCAN than its usual form), ferromagnetic bcc Fe, antiferromagnetic δ-Mn (lower in r²SCAN than its usual form) and fcc Al."]}, "run_times": {"this_property": ["r²SCAN single point, 7 runs: from 4 s (4 atoms, 1,024 k-points, light settings) to 24 s (8 atoms, 512 k-points, spin-polarised, light settings) on 4 vCPUs (Intel Xeon), summing to 88 s.", "r²SCAN single point (16 atoms, 256 k-points, spin-polarised, light settings): 9 s on 16 vCPUs (Intel Xeon).", "r²SCAN relaxation (4 atoms, 9×9×9 k-mesh, spin-polarised, 7 steps): 15 s on 4 vCPUs (Intel Xeon).", "r²SCAN relaxation, 3 runs (spin-polarised): from 6 s (4 atoms, 17×17×17 k-mesh, 5 steps) to 11 s (8 atoms, 392 k-points, 7 steps) on 16 vCPUs (Intel Xeon), summing to 25 s.", "r²SCAN single point, 3 runs (spin-polarised, light settings): from 7 s (4 atoms, 1,024 k-points) to 5.5 min (8 atoms, 512 k-points) on 4 vCPUs, summing to 5.9 min.", "r²SCAN single point with band energies, 2 runs (4 atoms, 17×17×17 k-mesh, spin-polarised): 11 s (bands at 5 k-points) and 19 s (bands at 145 k-points) on 4 vCPUs (Intel Xeon).", "The learned potential PET-OMat, first guess at the structure, which DFT may not use (4 atoms): 7 s on 4 vCPUs (AMD EPYC).", "r²SCAN single point, 13 runs: from 5 s (4 atoms, 1,024 k-points, light settings) to 19 s (8 atoms, 864 k-points, spin-polarised) on 4 vCPUs (AMD EPYC), summing to 2.3 min.", "r²SCAN single point, 3 runs (spin-polarised): from 10 s (16 atoms, 256 k-points, light settings) to 6.9 min (64 atoms, 5×5×5 k-mesh) on 16 vCPUs (AMD EPYC), summing to 7.4 min.", "r²SCAN relaxation (4 atoms, 1,024 k-points, spin-polarised, 4 steps): 9 s on 4 vCPUs (AMD EPYC).", "r²SCAN relaxation, 8 runs (spin-polarised): from 7 s (8 atoms, 500 k-points, 6 steps) to 6.2 min (64 atoms, 4×4×4 k-mesh, 4 steps) on 16 vCPUs (AMD EPYC), summing to 7.5 min.", "r²SCAN single point with band energies, 2 runs (4 atoms, 17×17×17 k-mesh, spin-polarised): 15 s (bands at 5 k-points) and 18 s (bands at 145 k-points) on 4 vCPUs (AMD EPYC).", "The learned potential PET-OMat, relaxations of the shaken end members, with the choice of their supercell (64 atoms): 21 s on 4 vCPUs (AMD EPYC).", "icet and the learned potential PET-OMat, search for a special quasirandom structure, and its relaxation to start DFT from (64 atoms): 17 s on 4 vCPUs (AMD EPYC).", "Together these used 4.9 vCPU-hours.", "Its runs, timed or not, include those on its pure end members."]}}